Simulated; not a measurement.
{"formula": "Co2PdPtGe2", "space_group": "P4mm", "property": "electric field gradients and quadrupole couplings", "method": {"name": "r²SCAN", "program": "our DFT code", "known_error": "These runs use our DFT code's usual PAW data, as the ground state did."}, "notes": ["The gradients are for atoms at rest. Vzz is the tensor's principal value of largest size. A coupling is the size of eQVzz/h, for the isotope's tabulated quadrupole moment Q (Stone, IAEA, INDC(NDS)-0833, 2021). A site's number counts its element's sites in the structure's order.", "Spin–orbit coupling is left out, which can move the gradients at and beside Pt. In our tests it moved some heavy elements' by next to nothing, and Bi's in Bi₂Se₃ by over half.", "We haven't compared a gradient at Pt with measurement, so the known error doesn't cover it.", "The remaining notes are on the crystal's structure and ground state.", "r²SCAN puts the magnetic metals Cr, Fe and Co too low in energy beside many of their compounds, so one that has been made can seem unstable, most of all where that element is among its competing phases.", "r²SCAN can give a metal moments that are too large, or that the real one lacks, and can choose the wrong order."], "caution": "Some of these results are doubtful; see the notes after them.", "values": {"sites": {"Co": {"Vzz_1e21_V_per_m2": -3.37, "asymmetry": 0.66, "isotope": "59Co", "quadrupole_coupling_size_MHz": 34.2, "highest_NQR_line_MHz": 6.99}, "Pd": {"Vzz_1e21_V_per_m2": -4.4, "asymmetry": 0.06, "isotope": "105Pd", "quadrupole_coupling_size_MHz": 70.2, "highest_NQR_line_MHz": 21.0}, "Pt": {"Vzz_1e21_V_per_m2": -16.3, "asymmetry": 0.2, "Vzz_axis": "along c (towards a neighbouring Ge)"}, "Ge1": {"Vzz_1e21_V_per_m2": -5.45, "asymmetry": 0.12, "isotope": "73Ge", "quadrupole_coupling_size_MHz": 25.8, "highest_NQR_line_MHz": 4.3}, "Ge2": {"Vzz_1e21_V_per_m2": -6.81, "asymmetry": 0.31, "isotope": "73Ge", "quadrupole_coupling_size_MHz": 32.3, "highest_NQR_line_MHz": 5.33}}}, "structure": {"cell": {"a": 3.634, "c": 6.233}, "sites": [["Co", "2c", 0.5, 0, 0], ["Pd", "1a", 0, 0, 0.3578], ["Pt", "1b", 0.5, 0.5, 0.6455], ["Ge", "1a", 0, 0, 0.7499], ["Ge", "1b", 0.5, 0.5, 0.2489]], "relaxed_in": "r²SCAN", "starting_structure": "a calculated one from the Open Quantum Materials Database"}, "ground_state": {"method": "r²SCAN", "program": "our DFT code", "energy_above_hull_meV_per_atom": 115, "magnetic_order": "antiferromagnetic"}, "notes_on_the_results": {"notes": ["By Löwdin's projections in our DFT code, Pt's d orbitals hold 9.04 electrons, and dxy + dx²−y² − (dxz + dyz)/2 − dz² is +0.05, with z along the axis of Vzz. These counts move charge from anions to cations, so they compare only between sites with like neighbours, and to about 0.03 electron. A positive imbalance makes Vzz more positive, but uneven p orbitals, which aren't counted, often outweigh it.", "The gradient at Pd and Pt is what is left of large parts that cancel. In our repeats of gradients over 0.3 × 10²¹ V/m² that passed our other checks, our DFT code's and VASP's sizes differed by over a quarter at 3 of 36 sites of Pd.", "At Co, Pd, Ge1 and Ge2, a coarser mesh of k-points may change the gradient by up to a quarter, or by 0.04 × 10²¹ V/m² where it is small.", "The gradients are those of the magnetic state, whose order, uneven filling of the orbitals or slight distortion can give a site a gradient or an asymmetry that the structure's symmetry forbids. Where it makes a site's atoms differ, the largest is given. Vzz runs from −16.3 to −13.9 at Pt, from −4.40 to −3.71 at Pd, from −5.45 to +2.90 at Ge1 and from −6.81 to −2.97 at Ge2. An NQR line leaves out the hyperfine field of that order, which would split it.", "The remaining notes are on the crystal's structure and ground state.", "In its magnetic order, a distortion strains the crystal by up to 1.4% and shifts atoms by up to 0.06 Å, which is averaged out in the structure that is given."]}, "run_times": {"this_property": ["Our DFT code, r²SCAN single point with electric field gradients (24 atoms, 588 k-points, spin-polarised): 9.9 min on 16 vCPUs (Intel Xeon).", "Our DFT code, r²SCAN single point with electric field gradients on a coarser k-mesh as a check (24 atoms, 288 k-points, spin-polarised): 13 min on 16 vCPUs (Intel Xeon).", "Our DFT code, r²SCAN single point (24 atoms, 288 k-points, spin-polarised): 3.0 min on 16 vCPUs (AMD EPYC).", "Together these used 6.8 vCPU-hours."]}}